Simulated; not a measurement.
{"step": "Al(C2H5)3Cl* + TiCpCl2* → Ti(C2H5)CpCl2* + Al(C2H5)2Cl*", "abbreviations": {"Cp": "cyclopentadienyl, C5H5"}, "face": "Al₃Ti(110)", "about": "Part of a network of reactions for the thermal atomic layer deposition of Al3Ti on itself. The slab was cut from the crystal at rev-vdW-DF2's lattice (a = 3.833, c = 8.610 Å), and is 8.1 Å thick, with its lowest 57% of atoms held and Al outermost. In rev-vdW-DF2 it had the lowest surface energy of 23 endings of 9 low-index faces that aren't polar, each in its smallest cell, at chemical potentials midway between those of the film's equilibria with its two neighbouring solids. In rev-vdW-DF2's tests of this slab with Cl, CO and an adatom, a finer k-mesh than the energies' moved an energy of adsorption by up to 0.03 eV (1.9%), a wider cell (where the site was the same) by 0.007 eV (0.5%), and more held layers by 0.07 eV (4.5%), where the percentages are of those energies' mean size.", "method": "Plane-wave PAW DFT in our DFT code. rev-vdW-DF2 made the structures and vibrations, from starts that learned potentials proposed, and r²SCAN+rVV10, optB88-vdW and RPBE are single points on those structures. optB88-vdW is close kin to rev-vdW-DF2, so their agreement shows little, and RPBE has no dispersion, so it binds large fragments too weakly. A star marks what is adsorbed. Each fragment is alone in its cell on a clean face, where a film that grows is crowded and rough. Energies are electronic, with no zero-point energy unless they say so. The slab is Al88Ti24, with its lowest 64 atoms held, in a cell of 1.87 nm² by 30 Å, with a dipole correction. Its k-mesh is 2×2 shifted for structures and 2×2 shifted for energies, which are extrapolated from a Gaussian smearing of 0.2 eV. Each energy had a search for lower electronic states. rev-vdW-DF2's also tested for a magnet, and the other methods have spin only where it found one. Wavenumbers are with the slab held still, so by the reduced mass the stretch of a bond to one of its atoms is too low, by up to about half where that atom is much the lighter. Reactants and products are each at their lowest found, and apart, from runs that aren't among those timed here. Atoms count as bonded within 1.22 times the sum of their covalent radii plus 0.1 Å, and hollows of different stacking aren't told apart.", "search": "The learned potential PET-MAD began 36 scans and 80 guesses with the bonds half made, and refined the lowest, which it also tried at 24 other places. Another learned potential climbed from 32 copies of the lowest tops. DFT tried 4 of the lowest paths, and a lower one may exist. Moves between sites and conformers are taken to be faster than the step. One calculator jumped between all these structures, which is the likely cause of any warning on its trajectory's energy.", "known_errors": ["Against 15 barriers of small molecules on Ru, Rh, Ir and NiAl, derived from measurements (three are those of functionals that match molecular beams, one of them RPBE), the mean absolute error was 0.41 eV (46% of the mean size) in rev-vdW-DF2, 0.50 (55%) in r²SCAN+rVV10, 0.35 (39%) in optB88-vdW and 0.16 (18%) in RPBE. On average rev-vdW-DF2 put the 7 from the gas 0.56 eV (77%) too low, the 5 splittings on the surface 0.29 eV (31%) too low and the 3 recombinations 0.28 eV (22%) too high. In rev-vdW-DF2, 29 differences between them of over 0.2 eV (0.87 on average) were 58% off, and 86% had the right sign. So rev-vdW-DF2 missed our pass mark (0.2 eV and 25%, with differences under 50% off and 85% right in sign). RPBE met it. Trends between faces are barely tested. No measured case had a halogen, a precursor or a large ligand, or was on Mo or a silicide.", "In all 26 whole reactions that were checked against tabulated enthalpies (of metal halides, carbonyls and RuO₄), all four methods put the way from the gaseous precursor to the film too far uphill, by a mean 1.6 to 1.9 eV a molecule (47% to 57% of the mean size). Their spread doesn't show this error, and how it's shared among the steps is unknown.", "A random 162 steps were searched again on PET-MAD alone, about three times as hard and from another seed. In rev-vdW-DF2 its top was over 0.1 eV lower (about 14% of a typical barrier) in 24, and that much higher in 11. Only 10 of the lower ones were converged saddles that lead to the products, and those were at most 0.5 eV lower.", "As a test of the program alone, VASP made r²SCAN+rVV10 single points on the same structures for 1099 steps of smaller fragments without spin. Its barriers differed from our DFT code's by a mean 0.004 eV (0.6% of their mean size), and by at most 0.03."], "outcome": "On the lowest proposed path DFT couldn't converge this step's saddle, so the barrier is only an estimate, which may be too high or too low. The top is no stationary point: DFT relaxed it with its reacting coordinates held where PET-MAD's path was highest, and with springs on any other bond within the adsorbate that was about to part. Its distances from the slab were held too, as a first relaxation slid away from that point or was otherwise unsound. ", "reaction_energy_eV": {"rev-vdW-DF2": 0.33, "r²SCAN+rVV10": 0.5, "optB88-vdW": 0.45, "RPBE": 0.88, "range": "0.55 eV, 102% of their mean size (0.17 eV without RPBE)", "signs": "agree"}, "in_rev-vdW-DF2": {"apart": {"Al(C2H5)3Cl*": "C to 1 Al; Cl to 1 Al", "TiCpCl2*": "Ti to 4 Al and 1 Ti; Cl to 1 Al (×2)", "Al(C2H5)2Cl*": "Al to 2 Al and 1 Ti; Cl to 1 Al", "Ti(C2H5)CpCl2*": "Ti to 4 Al and 1 Ti; C to 1 Al (×3); Cl to 1 Al (×2)"}, "at_the_top": {"bonds_to_the_slab_Å": {"Cl23–Al(s)": [2.66], "Ti24–Al(s)": [3.22], "Cl35–Al(s)": [2.41], "Cl36–Al(s)": [2.42]}, "own_bonds_Å": {"Al1–C2": 1.97, "C2–C5": 1.54, "Al1–C9": 1.96, "C9–C12": 1.54, "C16–C19": 1.53, "Al1–Cl23": 2.22, "C16–Ti24": 2.23, "Ti24–C25": 2.34, "Ti24–C27": 2.34, "C25–C27": 1.42, "Ti24–C29": 2.36, "C27–C29": 1.42, "Ti24–C31": 2.4, "C29–C31": 1.42, "Ti24–C33": 2.38, "C25–C33": 1.42, "C31–C33": 1.42, "Ti24–Cl35": 2.46, "Ti24–Cl36": 2.43}, "bader_charge_e": -0.96, "bader_charges_e": {"Al1": 2.19, "C2": -0.67, "C5": 0.02, "C9": -0.67, "C12": 0.04, "C16": -0.35, "C19": 0.03, "Cl23": -0.87, "Ti24": 1.6, "C25": -0.13, "C27": -0.13, "C29": -0.15, "C31": -0.15, "C33": -0.13, "Cl35": -0.8, "Cl36": -0.78}, "work_function_eV": {"clean": 4.31, "with_it": 3.87}, "moment_of_the_cell_μB": 0.54, "largest_move_of_a_slab_atom_Å": 0.12, "wavenumbers_cm-1": "34i 27 33 40 45 49 58 63 70 73 78 84 89 99 112 122 131 141 150 154 169 176 192 212 215 221 241 248 250 256 280 289 315 322 348 364 412 540 587 588 589 603 633 646 784 796 810 825 831 835 886 891 896 902 916 933 944 976 981 989 1010 1012 1054 1059 1066 1127 1179 1180 1184 1213 1218 1250 1358 1360 1361 1363 1367 1372 1391 1394 1423 1428 1438 1444 1448 1453 1456 1458 2755 2895 2900 2911 2913 2930 2955 2956 2964 2976 2979 2980 2988 2996 3005 3107 3125 3136 3151 3157"}}, "notes": ["Whatever has over nine atoms other than H is in a wider cell than the rest. Each energy is taken against its own cell's clean slab."], "doubts": ["Some of these results are doubtful; see the notes after them."], "notes_on_the_results": {"doubts": ["TiCpCl2* has a moment in r²SCAN+rVV10 that differs from rev-vdW-DF2's by over 2 μB, so that energy may include the slab's own magnetism.", "Ti(C2H5)CpCl2* is 0.31 eV higher in rev-vdW-DF2 in the lowest pose found with no bond past the usual limit.", "The top has a moment in r²SCAN+rVV10 that differs from rev-vdW-DF2's by over 2 μB, so that energy may include the slab's own magnetism."]}, "run_times": ["a search for a fragment's poses with the learned potential PET-MAD (135 atoms): 1,539 s on 16 vCPUs (Intel Xeon).", "a search for a step's saddles with the learned potential PET-MAD (148 atoms): 6,654 s on 16 vCPUs (AMD EPYC).", "rev-vdW-DF2 search for a saddle and its ends in our DFT code, with the learned potential PET-MAD choosing the steps, 2 runs (148 atoms): 8,371 to 40,271 s each on 16 vCPUs (AMD EPYC, Intel Xeon).", "rev-vdW-DF2 relaxation of a slab in our DFT code (112 atoms): 39 s on 16 vCPUs (AMD EPYC).", "rev-vdW-DF2 single point on a slab in our DFT code, with a search for lower electronic states, 3 runs (112 to 148 atoms): 28 to 705 s each on 16 vCPUs (AMD EPYC, Intel Xeon).", "r²SCAN+rVV10 single point on a slab in our DFT code, with a search for lower electronic states, 2 runs (112 to 148 atoms): 76 to 3,997 s each on 16 vCPUs (AMD EPYC, Intel Xeon).", "optB88-vdW single point on a slab in our DFT code, with a search for lower electronic states, 2 runs (112 to 148 atoms): 32 to 338 s each on 16 vCPUs (AMD EPYC, Intel Xeon).", "RPBE single point on a slab in our DFT code, with a search for lower electronic states, 2 runs (112 to 148 atoms): 31 to 177 s each on 16 vCPUs (AMD EPYC).", "searches for saddles and their ends with a learned potential, and not DFT (148 atoms): 28 s on one shared H100.", "rev-vdW-DF2 relaxation of a held top in our DFT code, with the learned potential PET-MAD choosing the steps, 2 runs (148 atoms): 422 to 541 s each on 16 vCPUs (Intel Xeon).", "rev-vdW-DF2 force constants of an adsorbate by finite differences in our DFT code, 6 runs (148 atoms): 1,466 to 3,172 s each on 16 vCPUs (AMD EPYC, Intel Xeon)."]}